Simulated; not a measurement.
{"formula": "Bi(HSeO3)(SeO3)", "space_group": "Cc", "property": "point defect", "of": {"defect": "F on O's site", "site": ["O", "4a", 0.2215, 0.3257, 0.6235]}, "method": {"name": "HSE06 supercell at one k-point, with the atoms held where r²SCAN+rVV10 left them after a search in PBEsol, and corrected for its size", "program": "VASP 6.6.1, with our DFT code for the band gap and the permittivities, and pydefect 0.10.1 for the correction", "known_error": "Twenty donors' levels were 0.13 eV from measured ones on average, but the eight deeper than 0.1 eV were 0.3 off and the worst 1.2."}, "notes": ["A charge more negative than −1 would be unusual for this defect, and isn't counted. Its last electrons may be trapped on the host's atoms beside it.", "Only the nearest neighbours are listed, so longer bonds may be left out.", "In such a compound of Bi, HSE06's gap may be too wide as well as too narrow, and the levels' depths err with it.", "The remaining notes are on the crystal's structure and ground state.", "Without spin–orbit coupling, a wide gap in r²SCAN+rVV10 of an oxide of Bi is typically within about 10% of the measured edge of absorption.", "With spin–orbit coupling a gap in r²SCAN+rVV10 is usually too narrow, so it needn't be nearer the real one than the gap without."], "caution": "Some of these results are doubtful; see the notes after them.", "structure": {"cell": {"a": 5.483, "b": 7.547, "c": 13.939, "beta": 89.24}, "sites": [["Bi", "4a", 0, 0.1936, 0], ["H", "4a", -0.0843, 0.1082, 0.7994], ["Se", "4a", 0.456, 0.0667, 0.1404], ["Se", "4a", 0.478, 0.3081, 0.822], ["O", "4a", 0.2599, 0.2468, 0.3576], ["O", "4a", 0.2215, 0.3257, 0.6235], ["O", "4a", 0.3267, 0.3543, 0.9256], ["O", "4a", 0.2435, 0.2313, 0.1299], ["O", "4a", 0.4093, -0.0261, 0.0276], ["O", "4a", 0.5592, 0.5278, 0.789]], "relaxed_in": "r²SCAN+rVV10", "starting_structure": "a calculated one from the Materials Project"}, "values": {"host_band_gap_eV": 4.88, "stable_charges": [1, -1], "further_charges_may_be_stable": true, "transition_levels": [{"charges": "+1/-1", "above_valence_band_eV": 2.71, "below_conduction_band_eV": 2.17}]}, "ground_state": {"method": "r²SCAN+rVV10", "program": "our DFT code", "energy_above_hull_meV_per_atom": 27, "magnetic_order": "none"}, "notes_on_the_results": {"notes": ["Charges from +1 to −3 were calculated, in a supercell of 120 atoms whose images lie 11.0 Å apart. There, at one k-point, VASP relaxed 18 defect structures with PBEsol, and then, with r²SCAN+rVV10, the best at each charge that the defect held. A relaxation stops, often at its first step in the second functional, once it is predicted to gain under 4 meV more in the first or 8 meV in the second, and that gain is counted. One that runs out of steps may have up to 50 meV left. The size correction (after Kumagai and Oba) uses a static permittivity of 8.6 to 18.9 by axis. Of three sites it is on the one that is lowest at a charge of +1, by 0.06 and 0.13 eV in PBEsol. Its other charges were started only there, and on another site its levels may differ. Of the six sites that O has, only three were calculated.", "VASP then ran HSE06 on five of the defect's structures and on the perfect cell, with the atoms held. Those are the states that were stable in r²SCAN or might become so, and the hybrid hasn't tested any other charge. The valence-band top is the perfect cell's highest level, moved by r²SCAN's step from its k-point to the true top, and the gap of 4.9 eV is HSE06's by our DFT code. These values leave out spin–orbit coupling, which narrows the ground state's gap by 0.75 eV.", "The study in r²SCAN has these doubts. At a charge of −3, but for the move of the conduction-band bottom to HSE06's, electrons are bound hardly more deeply than in the perfect crystal, if at all, and may lie on the host. So that charge isn't counted. Whether a charge more negative than −1 is stable isn't known, since that turns on an energy that this method can't give. The hybrid ran only on its structures, so a level beside a charge of −3 isn't settled here either.", "As the Fermi level rises through the gap, the defect's charge seems to go from +1 to −1, then −3. (+1/−1) lies 2.71 eV above the valence-band top and 2.17 eV below the conduction-band bottom. It takes more than one electron at once, but there the charge 0 lies 0.06 eV higher, so near that a negative U isn't shown. (−1/−3) isn't settled, and came out 3.50 eV above the valence-band top and 1.38 eV below the conduction-band bottom. It takes more than one electron at once (negative U), and there the charge −2 lies 0.43 eV higher.", "Counting from the valence-band top, the study from r²SCAN+rVV10's energies, in the same gap, has (+1/−1) at 2.58 eV; (−1/−3) at 3.26 eV. Not all of that study's levels are settled.", "At a charge of +1, it has 1 Se at 1.85 Å, where O had 1 Se at 1.68 Å and 1 Bi at 2.29 Å. At a charge of −1, it has 1 Bi at 2.19 Å, 1 Se at 2.54 Å and 1 H at 2.64 Å, where O had 1 Se at 1.68 Å and 1 Bi at 2.29 Å, and lies 1.7 Å off the site. At a charge of −3, it has 2 Bi at 2.18 to 2.60 Å, 1 Se at 2.47 Å and 1 O at 2.62 Å, where O had 1 Se at 1.68 Å and 1 Bi at 2.29 Å, and lies 1.5 Å off the site, and one O atom has moved 1.7 Å away from the defect's site.", "At a charge of −3, HSE06 leaves a force of 0.8 eV/Å, net of any in the perfect cell, on an atom, so that state might gain up to some tenths of an eV by relaxing.", "The remaining notes are on the crystal's structure and ground state.", "The crystal's relaxation moved far from the starting structure."]}, "run_times": {"this_property": ["Our DFT code, r²SCAN single point (20 atoms, 30 k-points): 12 s on 4 vCPUs (Intel Xeon).", "Our DFT code, r²SCAN single point (20 atoms, 144 k-points): 11 s on 16 vCPUs (Intel Xeon).", "Our DFT code, r²SCAN single point with band energies, 2 runs (20 atoms, 30 k-points): 17 s (bands at 45 k-points) and 68 s (bands at 79 k-points) on 16 vCPUs (Intel Xeon).", "Our DFT code, r²SCAN single point with band energies, 2 runs (20 atoms): 22 s (30 k-points, bands at 15 k-points) and 26 s (72 k-points, bands at 4 k-points) on 4 vCPUs (Intel Xeon).", "Our DFT code, HSE06 single point with band energies (20 atoms, 30 k-points, bands at 4 k-points): 14 min on 16 vCPUs (Intel Xeon).", "Our DFT code, r²SCAN DFPT Γ-point phonons, permittivity and Born charges with their ground state (20 atoms, 30 k-points, 144-point k-mesh for the field's response in a reduced basis): 16 min on 16 vCPUs (Intel Xeon).", "pydefect, finite-size charge corrections, 24 runs: 2 to 5 s each on 4 vCPUs (Intel Xeon), summing to 67 s.", "Its runs, timed or not, include those on the perfect crystal, and the semilocal search for the defect's structures."]}}